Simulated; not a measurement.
{"material": "amorphous In₇₇Sn₁₇Ga₆ oxide", "nominal_atomic_percent": {"Ga": 2.32, "In": 29.79, "O": 61.32, "Sn": 6.58}, "how_its_cells_were_made": "The learned potential PET-MAD-S 1.6 cooled 6 melts of about 101 atoms (starting temperature 3100 to 3600 K) at 73 to 210 K/ps, with its pressure corrected to DFT's, to 45% of their starting temperature, and then to 300 K in a few ps. VASP, in r²SCAN+rVV10 without spin, then relaxed each glass's atoms and volume at 0 K. Springs kept the hot anions from pairing. So fast a quench leaves more disorder than a real glass has, and the composition may really crystallise or unmix.", "cell": "Number 2 of 6. One cell's values scatter about the glass's.", "atoms_in_the_cell": {"Ga": 3, "In": 29, "O": 60, "Sn": 6}, "structure": {"method": "A learned potential's quench, last relaxed in r²SCAN+rVV10 by our DFT code.", "cubic_cell_side_angstrom": 10.876, "positions_angstrom": {"Ga": [[1.87, 8.21, 1.81], [4.31, 5.61, 1.66], [5.01, 10.57, 7.06]], "In": [[2.72, 6.99, 4.75], [1.74, 10.78, 8.07], [8.57, 6.26, 7.87], [5.12, 5.25, 9.39], [10.56, 10.58, 2.8], [10.64, 8.93, 10.49], [10.57, 3.14, 7.82], [10.0, 5.68, 10.69], [10.56, 2.79, 1.19], [1.65, 6.57, 8.34], [2.85, 3.52, 7.23], [9.55, 7.59, 2.55], [7.27, 5.37, 2.09], [7.66, 8.57, 5.41], [7.94, 3.2, 9.76], [4.87, 1.63, 9.67], [5.22, 8.78, 2.29], [5.01, 7.72, 7.32], [9.35, 5.05, 4.82], [2.57, 10.42, 4.49], [0.7, 2.17, 4.79], [7.89, 10.83, 0.8], [5.83, 2.48, 1.62], [8.43, 1.96, 3.75], [7.03, 7.91, 10.59], [8.94, 10.68, 8.25], [6.54, 2.81, 6.74], [2.58, 0.56, 1.24], [2.57, 3.64, 10.84]], "O": [[4.11, 10.52, 2.85], [8.4, 9.54, 9.91], [8.79, 1.86, 8.24], [7.02, 1.38, 5.28], [10.34, 3.5, 5.81], [1.81, 8.28, 9.5], [1.8, 8.62, 3.73], [3.6, 5.51, 10.8], [8.19, 3.94, 3.33], [2.74, 6.58, 2.47], [1.32, 2.0, 0.24], [8.47, 6.71, 0.99], [5.19, 7.94, 9.44], [2.26, 4.99, 4.62], [1.14, 10.17, 6.08], [6.23, 9.57, 0.68], [5.88, 4.38, 0.86], [9.66, 6.74, 6.15], [3.62, 9.52, 7.77], [9.37, 4.52, 8.82], [8.93, 3.94, 0.55], [3.77, 6.09, 7.9], [3.23, 0.08, 9.91], [2.69, 2.48, 5.36], [6.36, 9.41, 6.96], [6.88, 6.91, 6.65], [0.29, 3.38, 3.1], [7.67, 6.59, 3.98], [3.09, 4.03, 2.22], [1.1, 9.92, 1.23], [9.31, 9.41, 1.53], [4.95, 2.25, 3.5], [6.95, 0.95, 2.53], [6.29, 3.66, 8.66], [3.48, 8.69, 0.99], [7.59, 4.48, 6.02], [6.47, 9.43, 3.93], [10.86, 10.43, 9.06], [4.84, 4.08, 5.98], [9.76, 8.88, 4.19], [9.97, 0.86, 4.5], [1.31, 4.56, 8.24], [4.7, 7.22, 5.23], [9.15, 9.28, 6.78], [5.46, 1.26, 7.78], [0.32, 7.41, 1.09], [1.54, 0.81, 3.22], [4.05, 1.98, 0.68], [10.24, 7.11, 9.18], [5.22, 5.05, 3.48], [1.51, 7.42, 6.41], [0.78, 4.71, 0.72], [1.36, 1.89, 7.57], [5.71, 6.9, 1.58], [10.67, 6.09, 3.5], [6.82, 1.61, 10.69], [3.72, 3.29, 9.1], [7.14, 6.18, 9.44], [9.4, 1.2, 1.74], [4.27, 0.11, 5.47]], "Sn": [[1.32, 5.06, 2.7], [3.81, 3.69, 4.19], [6.15, 5.68, 5.18], [5.66, 0.43, 4.05], [10.79, 8.51, 5.89], [3.61, 8.98, 9.91]]}}, "density": {"method": "The volume that VASP's r²SCAN+rVV10 gave after the learned potential's quench.", "known_error": "It was 4% from the measured density (root mean square) in 45 oxide glasses and dense films.", "g_per_cm3": 6.73}, "thermal_conductivity": {"method": "Calculated by the harmonic theory of Allen and Feldman, in r²SCAN+rVV10 without spin, by our plane-wave PAW DFT code. That relaxed the cell's atoms again at its volume, to 0.003 eV/Å, and found its force constants by perturbation theory, at 500 eV and Γ. They were interpolated to 4×4×4 wavevectors, with the long-ranged forces of the Born charges. A mode's diffusivity sums its couplings to the others by the heat flux, and we gave that sum's delta function a Gaussian's standard deviation of 1 meV, which is four spacings of the lower half of the modes. The modes have Bose–Einstein statistics, and the structure is frozen at every temperature. Anharmonicity, the long free paths of sound waves, any electrons' heat and a film's interfaces are left out.", "known_error": "It usually reads low, and it failed its check on films. For about 55 bulk oxide glasses at room temperature, it gave a median 0.8 of the measured value, and 0.65 to 1.1 for eight in ten. About a quarter of those were measured as diffusivities, which we multiplied by our own heat capacities. For 19 oxide and nitride films the median was 0.8 too, but that range was 0.5 to 1.6, and it predicted the changes between one laboratory's films no better than assuming none. In–Zn and In–Ga–Zn oxides read 0.45 to 0.75, and no oxide of Hf or Zr could be checked. Other temperatures are nearly unchecked, and the cold values can be much lower still, as Si₃N₄'s was at 100 K.", "at_300_k_w_per_m_k": 0.785, "along_x_y_and_z_at_300_k_w_per_m_k": [0.784, 0.833, 0.74], "by_temperature_w_per_m_k": {"100 K": 0.451, "150 K": 0.584, "200 K": 0.676, "250 K": 0.741, "300 K": 0.785, "400 K": 0.839, "500 K": 0.868, "600 K": 0.886}}, "dielectric_response": {"method": "Perturbation theory in r²SCAN+rVV10 by our DFT code, on a shifted 2×2×2 mesh, with the ions' part from the harmonic modes at Γ. One soft mode can dominate that part in a cell.", "known_error": "These weren't themselves checked against measurements. In 356 oxide cells both constants were a median 2% above those of a method in VASP, whose static constant erred by about 25% against measured oxides. That one was 1.6 to 1.8 times too high for five of nine films with much La or Zr, and only 0.4 to 0.6 of the four highest measured constants, those of Nb₂O₅, SrTa₂O₆, LaLuO₃ and a bismuth borate.", "electronic_dielectric_constant": 4.42, "static_dielectric_constant": 18.2, "mean_born_charges_e": {"Ga": 3.01, "In": 3.28, "O": -2.13, "Sn": 3.93}}, "notes_on_the_results": {"remarks": ["2 of the 6 melts showed Bragg peaks at first, and ended amorphous only when cooled again, faster."]}, "run_times": ["r²SCAN+rVV10 relaxation, perturbation theory with a field and Allen–Feldman sums in our DFT code (98 atoms): 669 s on 16 vCPUs (AMD EPYC)."]}